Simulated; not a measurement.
{"material": "TaN on BeTe(110)", "family": "semiconductors under one contact", "design": {"semiconductor": "BeTe", "face": "(110)", "contact": "TaN"}, "name": "TaN on BeTe(110)", "semiconductor": "BeTe", "semiconductor_face": "(110)", "contact": "TaN", "contact_structure": "rock salt", "contact_space_group": "Fm-3m", "spin": "none, so any magnetic order is left out", "terminating_element": null, "segregated_element": null, "method": "Periodic cells of alternating semiconductor and contact, each with two interfaces and its own orientation of the contact, which takes the strain. The learned potential PET-MAD chose each cell's endings and arrangement. Our DFT code then relaxed all but the semiconductor's middle in r²SCAN (PAW, 480 eV). A barrier joins r²SCAN's Fermi level to the bulk's HSE06 band edges through the electrostatic potential in that middle, with spin–orbit coupling in the valence edge. It and the interface energy are means of the cell's two interfaces. The interface energy is against the bulk semiconductor and a bulk supercell of the strained contact that is free to distort, at the chemical potentials given, which are in the middle of any range that is left free, and against the pure element for any added atoms. That supercell has the area in which the cell was searched, and is at least 8 Å thick. The interface energy with no reservoir has each cell at the potentials that favour it least, of those that the two crystals allow. A relaxation has settled once its forces are under 0.12 eV/Å and the next step promises under 0.03 eV, or once they are under 0.35 eV/Å and two steps have gained under 0.03 eV.", "check_against_measurements": {"summary": "The calculated electron barriers were compared with 84 published values, for cleanly laid metals and a few silicides on 16 semiconductors, and their difference between two semiconductors under one contact was 0.42 eV off (root mean square), or 0.38 eV without two partly finished cases. Diamond, SiC, GaN and ZnO were then set aside, as their barriers had been 0.6 to 1.2 eV off in separate checks of changing the contact, and on the other eleven it was 0.30 eV off, against 0.58 eV for predicting none, with barriers that were 0.16 eV too low on average, and nearly 0.4 eV on ZnS, ZnTe and CdTe. The difference between two contacts on one III–V crystal was worse than predicting none, and so was that between two nitrides or other such compounds on Si or Ge. On Ge, counting a later comparison, six of the seven contacts that were calculated under 0.35 eV measure 0.49 to 0.60. The ordered alloys, InAs, GaSb, AlSb, AlP, BP, BAs, BeTe, CdSe, the polar faces of CdS, compound contacts on any of these but Si and Ge, hole barriers, interface energies and the effect of changing the face are unchecked.", "properties": {"electron barrier": {"bar": "missed, with an error in a change of 0.42 eV, against a bar of 0.40 and 1.50 for predicting no change, once two partly finished cases are counted", "least_change_taken_as_resolved": "0.45 eV"}}, "failed": {"a barrier's change between two contacts on one III–V crystal": "an error in a change of 0.22 eV, against a bar of 0.40 and 0.17 for predicting no change", "a barrier's change between two nitrides or other such compounds on Si or Ge": "an error in a change of 0.36 eV, against a bar of 0.40 and 0.26 for predicting no change"}}, "notes": ["every interface is clean and at 0 K; the search lets the outer 3 to 4 Å of each crystal mix, which for a reactive metal can take up most or all of the contact, as that may be only 11 Å thick", "the search is short and can miss the lowest arrangement, and the barriers have no image lowering or band bending", "the k-mesh is shifted to leave out the zone's centre, so states at a band's very edge aren't sampled; a negative barrier means that the Fermi level lies in the band, and its size is rough", "VASP supplied the band edges' small steps from the k-mesh to the true extrema, and the spin–orbit shift"], "caution": "Some of these results are doubtful; see the notes after them.", "electron_barrier_eV": 1.99, "hole_barrier_eV": 0.42, "hse06_band_gap_eV": 2.41, "interface_energy_J_per_m2": 0.86, "interface_energy_with_no_reservoir_J_per_m2": 1.86, "values_are": "means over the cells", "cells_without_a_result": 0, "barrier_standard_error_eV": 0.44, "barrier_standard_error_is": "from the difference between a cell's two interfaces", "chemical_potentials_against_the_elements_eV": {"Be": -0.47, "Te": -0.47, "Ta": -0.96, "N": -0.96}, "cells": [{"contact_face": "(111)", "contact_strains_percent": [2.5, -3.9], "area_angstrom2": 90.6, "formula": "Be55N64Ta54Te52", "electron_barrier_eV": 2.13, "hole_barrier_eV": 0.28, "interface_energy_J_per_m2": 0.51, "rough_electron_barriers_at_the_semiconductors_upper_and_lower_faces_from_the_field_in_its_middle_eV": [2.7, 1.55], "k_mesh": [4, 2, 1], "largest_force_eV_per_angstrom": 0.162, "relaxation_settled": true, "thickest_mixed_layer_angstrom": 0.0, "contact_atoms": 118, "contact_atoms_over_3.6_angstrom_from_the_semiconductors": 75, "structure_from_the_learned_potential": {"lattice_angstrom": [[8.005, 0.0, 0.0], [0.0, 11.32, 0.0], [-0.714, -2.693, 42.659]], "species": ["N", "N", "N", "N", "N", "N", "N", "N", "N", "N", "N", "Ta", "Ta", "Ta", "Ta", "Ta", "Ta", "Ta", "Ta", "Ta", "Ta", "N", "N", "N", "N", "N", "N", "N", "N", "N", "Be", "Be", "Be", "Te", "Te", "Te", "Te", "Te", "Be", "Be", "Te", "Be", "Be", "Te", "Te", "Te", "Be", "Be", "Be", "Te", "Be", "Be", "Be", "Be", "Be", "Te", "Te", "Te", "Te", "Te", "Te", "Te", "Te", "Be", "Be", "Be", "Be", "Te", "Te", "Te", "Te", "Be", "Be", "Be", "Be", "Te", "Te", "Te", "Te", "Be", "Be", "Be", "Be", "Te", "Te", "Te", "Te", "Be", "Be", "Be", "Be", "Te", "Te", "Te", "Te", "Be", "Be", "Be", "Be", "Te", "Te", "Te", "Te", "Be", "Be", "Be", "Be", "Te", "Te", "Te", "Te", "Be", "Be", "Be", "Be", "Te", "Te", "Te", "Te", "Be", "Be", "Be", "Be", "Be", "Be", "Be", "Be", "Te", "Te", "Te", "Te", "Te", "Te", "Be", "Be", "Be", "Be", "Ta", "N", "N", "N", "N", "N", "N", "N", "N", "N", "N", "N", "Ta", "Ta", "Ta", "Ta", "Ta", "Ta", "Ta", "Ta", "Ta", "Ta", "N", "N", "N", "N", "N", "N", "N", "N", "N", "N", "N", "Ta", "Ta", "Ta", "Ta", "Ta", "Ta", "Ta", "Ta", "Ta", "Ta", "Ta", "N", "N", "N", "N", "N", "N", "N", "N", "N", "N", "N", "Ta", "Ta", "Ta", "Ta", "Ta", "Ta", "Ta", "Ta", "Ta", "Ta", "Ta", "N", "N", "N", "N", "N", "N", "N", "N", "N", "N", "N", "Ta", "Ta", "Ta", "Ta", "Ta", "Ta", "Ta", "Ta", "Ta", "Ta", "Ta"], "cartesian_positions_angstrom": [[4.099, 3.37, -17.638], [0.48, 10.606, -17.614], [7.221, 4.56, -17.649], [2.018, 5.388, -17.706], [3.358, 0.185, -17.635], [7.665, 7.498, -17.656], [1.196, 2.481, -17.517], [2.817, 8.658, -17.555], [6.348, 1.344, -17.649], [4.95, 6.629, -17.525], [5.606, 9.55, -17.673], [5.397, 4.794, -16.529], [1.654, 0.665, -16.463], [0.997, 8.779, -16.366], [0.4, 5.934, -16.327], [3.21, 6.812, -16.238], [2.363, 3.801, -16.18], [6.498, 11.042, -16.264], [7.436, 2.591, -16.171], [3.739, 9.92, -15.971], [6.209, 7.86, -16.008], [4.423, 8.217, -15.252], [0.617, 4.112, -15.288], [3.756, 5.007, -15.299], [7.3, 9.388, -15.276], [6.603, 6.081, -15.233], [1.96, 10.291, -15.196], [7.892, 0.85, -15.224], [4.983, 11.162, -15.231], [6.022, 3.448, -15.03], [0.385, 10.616, -14.534], [7.176, 4.614, -14.482], [4.532, 3.832, -14.37], [2.95, 1.9, -14.19], [1.567, 7.165, -14.058], [3.959, 9.937, -12.129], [0.012, 10.014, -12.076], [7.98, 4.208, -12.075], [2.058, 2.878, -12.045], [1.976, 8.554, -11.947], [4.058, 4.327, -11.939], [5.963, 8.878, -11.596], [6.01, 3.108, -11.405], [2.017, 1.433, -10.058], [6.047, 7.101, -10.009], [1.988, 7.082, -10.014], [3.94, 11.23, -10.06], [0.022, 5.645, -10.047], [0.049, 11.346, -10.019], [5.981, 1.31, -9.934], [4.019, 5.762, -9.962], [2.005, 2.828, -8.023], [5.998, 2.824, -7.982], [1.998, 8.485, -7.992], [6.016, 8.51, -7.98], [8.002, 4.242, -8.026], [0.02, 9.915, -8.014], [4.007, 4.261, -8.014], [3.992, 9.891, -8.002], [6.004, 7.075, -6.004], [6.004, 1.415, -6.004], [2.001, 7.075, -6.004], [2.001, 1.415, -6.004], [0.0, 0.0, -6.004], [0.0, 5.66, -6.004], [4.002, 0.0, -6.004], [4.002, 5.66, -6.004], [0.0, 9.905, -4.002], [0.0, 4.245, -4.002], [4.002, 9.905, -4.002], [4.002, 4.245, -4.002], [2.001, 2.83, -4.002], [2.001, 8.49, -4.002], [6.004, 2.83, -4.002], [6.004, 8.49, -4.002], [2.001, 1.415, -2.001], [2.001, 7.075, -2.001], [6.004, 1.415, -2.001], [6.004, 7.075, -2.001], [4.002, 5.66, -2.001], [4.002, 0.0, -2.001], [0.0, 5.66, -2.001], [0.0, 0.0, -2.001], [4.002, 4.245, 0.0], [4.002, 9.905, 0.0], [0.0, 4.245, 0.0], [0.0, 9.905, 0.0], [6.004, 8.49, 0.0], [6.004, 2.83, 0.0], [2.001, 8.49, 0.0], [2.001, 2.83, 0.0], [6.004, 7.075, 2.001], [6.004, 1.415, 2.001], [2.001, 7.075, 2.001], [2.001, 1.415, 2.001], [0.0, 0.0, 2.001], [0.0, 5.66, 2.001], [4.002, 0.0, 2.001], [4.002, 5.66, 2.001], [0.0, 9.905, 4.002], [0.0, 4.245, 4.002], [4.002, 9.905, 4.002], [4.002, 4.245, 4.002], [2.001, 2.83, 4.002], [2.001, 8.49, 4.002], [6.004, 2.83, 4.002], [6.004, 8.49, 4.002], [2.001, 1.415, 6.004], [2.001, 7.075, 6.004], [6.004, 1.415, 6.004], [6.004, 7.075, 6.004], [4.002, 5.66, 6.004], [4.002, 0.0, 6.004], [0.0, 5.66, 6.004], [0.0, 0.0, 6.004], [-0.007, 9.873, 7.961], [3.996, 4.291, 8.017], [4.003, 9.838, 7.948], [8.008, 4.297, 8.054], [1.99, 2.852, 8.054], [6.015, 8.429, 8.075], [6.008, 2.859, 8.059], [1.982, 8.45, 8.069], [7.987, 0.367, 9.472], [3.999, 0.333, 9.439], [3.974, 5.959, 9.863], [8.012, 5.825, 10.074], [6.016, 7.23, 10.154], [5.976, 1.445, 10.09], [1.977, 7.274, 10.164], [2.01, 1.429, 10.085], [3.971, 4.461, 11.896], [-0.012, 4.196, 12.021], [1.982, 3.904, 13.208], [6.963, 4.31, 14.105], [2.717, 8.74, 14.271], [7.91, 7.709, 14.433], [3.854, 5.404, 14.349], [2.486, 4.02, 14.798], [1.124, 8.958, 14.808], [3.809, 9.96, 14.725], [3.307, 7.241, 14.778], [5.658, 5.0, 14.948], [6.38, 8.087, 14.988], [7.573, 3.099, 15.062], [6.885, 11.26, 14.962], [1.792, 12.281, 15.082], [4.741, 1.949, 15.076], [0.366, 6.197, 15.013], [4.997, 11.358, 15.487], [8.034, 12.621, 15.821], [2.987, 2.325, 16.134], [4.63, 8.364, 16.032], [2.132, 10.494, 16.016], [7.474, 9.546, 16.148], [5.766, 3.247, 16.182], [0.906, 4.512, 16.148], [1.628, 7.401, 16.272], [6.674, 6.391, 16.258], [5.596, 10.019, 17.12], [3.558, 11.817, 17.149], [1.205, 2.622, 17.363], [0.591, 11.088, 17.401], [6.466, 1.713, 17.484], [4.228, 3.727, 17.464], [2.89, 8.943, 17.382], [2.189, 5.701, 17.383], [7.153, 4.621, 17.382], [4.993, 6.824, 17.517], [7.851, 7.753, 17.454], [7.658, 3.095, 18.755], [4.576, 1.884, 18.617], [1.929, 12.339, 18.647], [0.347, 6.004, 18.602], [5.532, 5.095, 18.677], [2.478, 3.99, 18.549], [1.038, 9.199, 18.518], [6.176, 8.372, 18.594], [3.176, 7.137, 18.546], [6.829, 11.175, 18.574], [4.064, 10.342, 18.638], [0.075, 12.539, 19.798], [5.298, 11.692, 20.039], [2.195, 10.486, 19.864], [0.953, 4.513, 20.049], [5.773, 3.249, 19.896], [3.023, 2.478, 20.067], [1.53, 7.522, 19.994], [6.663, 6.576, 19.923], [3.786, 5.49, 19.939], [7.452, 9.625, 20.038], [4.39, 8.484, 19.772], [7.062, 4.669, 21.109], [4.256, 3.823, 21.355], [1.169, 2.661, 21.174], [7.791, 7.87, 21.321], [4.998, 7.037, 21.28], [2.16, 5.838, 21.346], [0.628, 11.072, 21.302], [5.569, 9.83, 21.157], [2.911, 8.959, 21.253], [6.52, 1.742, 21.286], [3.424, 11.916, 21.093], [7.644, 3.202, 22.638], [4.664, 1.926, 22.364], [1.908, 12.442, 22.556], [0.284, 6.019, 22.346], [5.485, 5.287, 22.497], [2.38, 4.018, 22.454], [1.112, 9.26, 22.401], [6.151, 8.363, 22.674], [3.252, 7.232, 22.569], [6.764, 11.21, 22.431], [3.975, 10.432, 22.584], [6.718, 6.566, 23.767], [3.675, 5.439, 23.756], [0.842, 4.574, 23.904], [7.482, 9.7, 23.807], [4.328, 8.634, 23.785], [1.415, 7.507, 23.694], [0.046, 12.618, 23.7], [5.195, 11.756, 23.901], [2.205, 10.631, 23.878], [5.775, 3.433, 23.694], [3.109, 2.489, 23.8]]}, "structure_relaxed_in_r2scan": {"lattice_angstrom": [[8.005, 0.0, 0.0], [0.0, 11.32, 0.0], [-0.509, -2.682, 42.637]], "species": ["N", "N", "N", "N", "N", "N", "N", "N", "N", "N", "N", "Ta", "Ta", "Ta", "Ta", "Ta", "Ta", "Ta", "Ta", "Ta", "Ta", "N", "N", "N", "N", "N", "N", "N", "N", "N", "Be", "Be", "Be", "Te", "Te", "Te", "Te", "Te", "Be", "Be", "Te", "Be", "Be", "Te", "Te", "Te", "Be", "Be", "Be", "Te", "Be", "Be", "Be", "Be", "Be", "Te", "Te", "Te", "Te", "Te", "Te", "Te", "Te", "Be", "Be", "Be", "Be", "Te", "Te", "Te", "Te", "Be", "Be", "Be", "Be", "Te", "Te", "Te", "Te", "Be", "Be", "Be", "Be", "Te", "Te", "Te", "Te", "Be", "Be", "Be", "Be", "Te", "Te", "Te", "Te", "Be", "Be", "Be", "Be", "Te", "Te", "Te", "Te", "Be", "Be", "Be", "Be", "Te", "Te", "Te", "Te", "Be", "Be", "Be", "Be", "Te", "Te", "Te", "Te", "Be", "Be", "Be", "Be", "Be", "Be", "Be", "Be", "Te", "Te", "Te", "Te", "Te", "Te", "Be", "Be", "Be", "Be", "Ta", "N", "N", "N", "N", "N", "N", "N", "N", "N", "N", "N", "Ta", "Ta", "Ta", "Ta", "Ta", "Ta", "Ta", "Ta", "Ta", "Ta", "N", "N", "N", "N", "N", "N", "N", "N", "N", "N", "N", "Ta", "Ta", "Ta", "Ta", "Ta", "Ta", "Ta", "Ta", "Ta", "Ta", "Ta", "N", "N", "N", "N", "N", "N", "N", "N", "N", "N", "N", "Ta", "Ta", "Ta", "Ta", "Ta", "Ta", "Ta", "Ta", "Ta", "Ta", "Ta", "N", "N", "N", "N", "N", "N", "N", "N", "N", "N", "N", "Ta", "Ta", "Ta", "Ta", "Ta", "Ta", "Ta", "Ta", "Ta", "Ta", "Ta"], "cartesian_positions_angstrom": [[3.992, 3.316, -17.635], [0.399, 10.566, -17.633], [7.085, 4.477, -17.702], [1.853, 5.271, -17.774], [3.312, 0.194, -17.638], [7.63, 7.472, -17.681], [1.092, 2.403, -17.537], [2.719, 8.717, -17.574], [6.282, 1.345, -17.588], [5.005, 6.717, -17.518], [5.552, 9.564, -17.638], [5.274, 4.803, -16.634], [1.608, 0.62, -16.534], [0.981, 8.698, -16.33], [0.389, 5.931, -16.332], [3.223, 6.762, -16.279], [2.334, 3.834, -16.204], [6.469, 11.029, -16.268], [7.274, 2.569, -16.14], [3.766, 9.878, -16.006], [6.233, 7.819, -16.008], [4.397, 8.172, -15.297], [0.534, 4.047, -15.342], [3.683, 4.987, -15.281], [7.314, 9.38, -15.294], [6.557, 6.028, -15.273], [1.958, 10.274, -15.251], [7.907, 0.848, -15.251], [4.952, 11.133, -15.232], [5.937, 3.415, -15.041], [0.401, 10.608, -14.546], [7.124, 4.589, -14.522], [4.471, 3.837, -14.378], [2.905, 1.903, -14.202], [1.576, 7.129, -14.042], [3.969, 9.951, -12.115], [0.034, 9.997, -12.076], [7.944, 4.208, -12.094], [2.022, 2.88, -12.049], [2.003, 8.568, -11.917], [4.034, 4.308, -11.936], [5.973, 8.863, -11.608], [5.985, 3.078, -11.433], [2.007, 1.428, -10.062], [6.039, 7.1, -10.008], [1.978, 7.068, -10.014], [3.941, 11.233, -10.044], [0.003, 5.636, -10.045], [0.046, 11.334, -10.017], [5.981, 1.31, -9.933], [4.013, 5.752, -9.957], [2.006, 2.818, -8.024], [5.996, 2.825, -7.977], [1.994, 8.477, -7.991], [6.011, 8.508, -7.975], [8.003, 4.235, -8.028], [0.014, 9.91, -8.017], [4.002, 4.26, -8.014], [3.987, 9.891, -8.001], [6.004, 7.075, -6.004], [6.004, 1.415, -6.004], [2.001, 7.075, -6.004], [2.001, 1.415, -6.004], [0.0, 0.0, -6.004], [0.0, 5.66, -6.004], [4.002, 0.0, -6.004], [4.002, 5.66, -6.004], [0.0, 9.905, -4.002], [0.0, 4.245, -4.002], [4.002, 9.905, -4.002], [4.002, 4.245, -4.002], [2.001, 2.83, -4.002], [2.001, 8.49, -4.002], [6.004, 2.83, -4.002], [6.004, 8.49, -4.002], [2.001, 1.415, -2.001], [2.001, 7.075, -2.001], [6.004, 1.415, -2.001], [6.004, 7.075, -2.001], [4.002, 5.66, -2.001], [4.002, 0.0, -2.001], [0.0, 5.66, -2.001], [0.0, 0.0, -2.001], [4.002, 4.245, 0.0], [4.002, 9.905, 0.0], [0.0, 4.245, 0.0], [0.0, 9.905, 0.0], [6.004, 8.49, 0.0], [6.004, 2.83, 0.0], [2.001, 8.49, 0.0], [2.001, 2.83, 0.0], [6.004, 7.075, 2.001], [6.004, 1.415, 2.001], [2.001, 7.075, 2.001], [2.001, 1.415, 2.001], [0.0, 0.0, 2.001], [0.0, 5.66, 2.001], [4.002, 0.0, 2.001], [4.002, 5.66, 2.001], [0.0, 9.905, 4.002], [0.0, 4.245, 4.002], [4.002, 9.905, 4.002], [4.002, 4.245, 4.002], [2.001, 2.83, 4.002], [2.001, 8.49, 4.002], [6.004, 2.83, 4.002], [6.004, 8.49, 4.002], [2.001, 1.415, 6.004], [2.001, 7.075, 6.004], [6.004, 1.415, 6.004], [6.004, 7.075, 6.004], [4.002, 5.66, 6.004], [4.002, 0.0, 6.004], [0.0, 5.66, 6.004], [0.0, 0.0, 6.004], [-0.005, 9.87, 7.958], [4.0, 4.278, 8.017], [4.006, 9.827, 7.941], [8.008, 4.279, 8.038], [1.996, 2.847, 8.044], [6.02, 8.431, 8.059], [6.011, 2.848, 8.052], [1.982, 8.451, 8.05], [8.001, 0.352, 9.482], [4.011, 0.306, 9.438], [3.978, 5.967, 9.821], [8.017, 5.798, 10.027], [6.024, 7.214, 10.143], [5.98, 1.431, 10.09], [1.972, 7.253, 10.142], [2.03, 1.418, 10.08], [3.989, 4.495, 11.883], [0.037, 4.155, 11.964], [2.007, 3.875, 13.199], [6.952, 4.167, 14.001], [2.784, 8.645, 14.219], [7.952, 7.657, 14.382], [3.859, 5.329, 14.347], [2.481, 3.978, 14.808], [1.188, 8.888, 14.756], [3.851, 9.863, 14.696], [3.358, 7.169, 14.82], [5.699, 4.932, 14.881], [6.424, 8.033, 14.967], [7.617, 3.053, 15.039], [6.894, 11.197, 14.972], [1.827, 12.239, 15.053], [4.78, 1.888, 14.971], [0.42, 6.154, 14.978], [4.982, 11.32, 15.432], [8.04, 12.558, 15.754], [3.07, 2.294, 16.166], [4.734, 8.337, 15.984], [2.121, 10.46, 15.911], [7.563, 9.514, 16.12], [5.752, 3.178, 16.115], [0.898, 4.492, 16.095], [1.658, 7.36, 16.276], [6.709, 6.26, 16.215], [5.661, 9.979, 17.073], [3.614, 11.745, 17.066], [1.296, 2.612, 17.325], [0.651, 11.1, 17.356], [6.537, 1.696, 17.408], [4.295, 3.757, 17.421], [2.942, 8.933, 17.303], [2.157, 5.631, 17.35], [7.14, 4.514, 17.331], [5.031, 6.791, 17.426], [7.868, 7.636, 17.42], [7.745, 3.061, 18.698], [4.653, 1.857, 18.516], [2.007, 12.251, 18.573], [0.308, 5.898, 18.621], [5.586, 5.135, 18.676], [2.588, 3.962, 18.56], [1.044, 9.178, 18.439], [6.241, 8.326, 18.553], [3.196, 7.072, 18.504], [6.834, 11.139, 18.518], [4.076, 10.326, 18.592], [0.115, 12.534, 19.72], [5.333, 11.675, 19.996], [2.254, 10.416, 19.836], [1.066, 4.518, 20.055], [5.867, 3.211, 19.795], [3.144, 2.448, 20.007], [1.551, 7.472, 19.85], [6.76, 6.581, 19.968], [3.814, 5.443, 19.908], [7.511, 9.58, 19.985], [4.428, 8.451, 19.638], [7.163, 4.621, 21.096], [4.435, 3.771, 21.334], [1.236, 2.643, 21.104], [7.991, 7.88, 21.372], [5.017, 7.002, 21.172], [2.241, 5.954, 21.305], [0.675, 11.103, 21.189], [5.618, 9.759, 21.045], [2.922, 8.759, 21.141], [6.569, 1.731, 21.247], [3.442, 11.917, 21.0], [7.79, 3.151, 22.611], [4.7, 1.876, 22.365], [1.97, 12.406, 22.519], [0.395, 5.954, 22.388], [5.576, 5.308, 22.471], [2.554, 4.038, 22.338], [1.276, 9.374, 22.364], [6.22, 8.278, 22.564], [3.459, 7.249, 22.671], [6.822, 11.162, 22.306], [4.034, 10.332, 22.431], [6.854, 6.543, 23.744], [3.764, 5.419, 23.755], [1.057, 4.498, 23.884], [7.566, 9.674, 23.692], [4.51, 8.711, 23.865], [1.554, 7.567, 23.622], [0.128, 12.516, 23.692], [5.287, 11.631, 23.809], [2.379, 10.642, 23.83], [5.908, 3.428, 23.613], [3.177, 2.489, 23.803]]}}, {"contact_face": "(111)", "contact_strains_percent": [5.1, -3.4], "area_angstrom2": 68.0, "formula": "Be42N47Ta39Te40", "electron_barrier_eV": 1.86, "hole_barrier_eV": 0.55, "interface_energy_J_per_m2": 1.22, "rough_electron_barriers_at_the_semiconductors_upper_and_lower_faces_from_the_field_in_its_middle_eV": [1.19, 2.52], "k_mesh": [6, 2, 1], "largest_force_eV_per_angstrom": 0.425, "relaxation_settled": false, "thickest_mixed_layer_angstrom": 0.1, "contact_atoms": 86, "contact_atoms_over_3.6_angstrom_from_the_semiconductors": 61, "structure_from_the_learned_potential": {"lattice_angstrom": [[0.0, 5.66, 0.0], [-12.007, 0.0, 0.0], [-0.387, -1.408, 42.695]], "species": ["N", "N", "N", "N", "N", "N", "N", "N", "Ta", "Ta", "Ta", "Ta", "Ta", "Ta", "Ta", "Ta", "N", "N", "N", "N", "N", "N", "N", "N", "Be", "Te", "Te", "Te", "Be", "Be", "Te", "Be", "Be", "Be", "Te", "Te", "Te", "Te", "Be", "Te", "Be", "Be", "Be", "Be", "Be", "Te", "Te", "Te", "Te", "Te", "Te", "Be", "Be", "Be", "Te", "Te", "Te", "Be", "Be", "Be", "Te", "Te", "Te", "Be", "Be", "Be", "Te", "Te", "Te", "Be", "Be", "Be", "Te", "Te", "Te", "Be", "Be", "Be", "Te", "Te", "Te", "Be", "Be", "Be", "Te", "Te", "Te", "Be", "Be", "Be", "Te", "Te", "Te", "Be", "Be", "Be", "Be", "Be", "Be", "Te", "Te", "Te", "Te", "Be", "Be", "N", "N", "N", "Be", "N", "N", "N", "N", "Ta", "Ta", "Ta", "Ta", "Ta", "Ta", "Ta", "N", "N", "N", "N", "N", "N", "N", "N", "Ta", "Ta", "Ta", "Ta", "Ta", "Ta", "Ta", "Ta", "N", "N", "N", "N", "N", "N", "N", "N", "Ta", "Ta", "Ta", "Ta", "Ta", "Ta", "Ta", "Ta", "N", "N", "N", "N", "N", "N", "N", "N", "Ta", "Ta", "Ta", "Ta", "Ta", "Ta", "Ta", "Ta"], "cartesian_positions_angstrom": [[0.041, 4.751, -19.6], [-8.987, 4.821, -19.541], [-3.012, 4.824, -19.561], [-5.982, 4.777, -19.598], [-4.544, 1.837, -19.397], [-7.416, 1.95, -19.543], [-10.605, 1.786, -19.368], [-1.422, 1.75, -19.41], [-10.512, 5.242, -18.069], [-1.463, 5.221, -18.086], [-4.473, 5.181, -18.047], [-7.506, 5.17, -18.034], [-2.98, 2.342, -18.048], [-9.015, 2.366, -18.088], [0.014, 2.348, -17.893], [-5.991, 2.329, -17.918], [-6.001, 0.58, -17.18], [-8.953, 0.675, -17.214], [-3.01, 0.632, -17.193], [-10.51, 3.542, -17.199], [-1.486, 3.534, -17.202], [-7.501, 3.485, -17.179], [-4.49, 3.492, -17.172], [0.012, 0.655, -16.861], [0.004, 0.892, -15.202], [-9.95, 1.637, -14.156], [-2.047, 1.641, -14.153], [-5.998, 1.55, -14.045], [-8.03, 0.41, -13.533], [-3.97, 0.409, -13.533], [0.003, 4.349, -12.129], [-10.138, 2.86, -12.047], [-1.866, 2.864, -12.043], [-6.001, 2.889, -12.012], [-8.038, 4.258, -11.987], [-3.962, 4.259, -11.985], [-10.019, 1.427, -10.017], [-1.981, 1.426, -10.017], [0.002, 5.617, -10.078], [-6.0, 1.438, -9.998], [-8.02, 5.688, -9.992], [-3.982, 5.689, -9.99], [-1.987, 2.828, -8.024], [-10.018, 2.828, -8.024], [-6.003, 2.842, -8.006], [0.002, 4.254, -8.007], [-8.006, 4.25, -7.995], [-3.997, 4.249, -7.995], [-2.001, 1.415, -6.004], [-10.006, 1.415, -6.004], [-6.004, 1.415, -6.004], [0.0, 0.0, -6.004], [-8.005, 0.0, -6.004], [-4.002, 0.0, -6.004], [0.0, 4.245, -4.002], [-8.005, 4.245, -4.002], [-4.002, 4.245, -4.002], [-10.006, 2.83, -4.002], [-6.004, 2.83, -4.002], [-2.001, 2.83, -4.002], [-10.006, 1.415, -2.001], [-6.004, 1.415, -2.001], [-2.001, 1.415, -2.001], [-8.005, 0.0, -2.001], [-4.002, 0.0, -2.001], [0.0, 0.0, -2.001], [-8.005, 4.245, 0.0], [-4.002, 4.245, 0.0], [0.0, 4.245, 0.0], [-6.004, 2.83, 0.0], [-2.001, 2.83, 0.0], [-10.006, 2.83, 0.0], [-6.004, 1.415, 2.001], [-2.001, 1.415, 2.001], [-10.006, 1.415, 2.001], [-4.002, 0.0, 2.001], [0.0, 0.0, 2.001], [-8.005, 0.0, 2.001], [-4.002, 4.245, 4.002], [0.0, 4.245, 4.002], [-8.005, 4.245, 4.002], [-2.001, 2.83, 4.002], [-10.006, 2.83, 4.002], [-6.004, 2.83, 4.002], [-2.001, 1.415, 6.004], [-10.006, 1.415, 6.004], [-6.004, 1.415, 6.004], [0.0, 0.0, 6.004], [-8.005, 0.0, 6.004], [-4.002, 0.0, 6.004], [-0.009, 4.187, 7.976], [-4.006, 4.235, 8.004], [-8.001, 4.251, 8.03], [-6.02, 2.834, 8.018], [-9.994, 2.806, 8.044], [-2.016, 2.792, 8.03], [-0.051, 0.336, 9.465], [-3.95, 0.375, 9.535], [-7.977, 5.758, 9.935], [-10.037, 1.396, 10.113], [-5.952, 1.534, 10.104], [-1.987, 1.512, 10.118], [-7.9, 4.33, 12.088], [-5.891, 2.909, 12.47], [-10.811, 0.666, 12.725], [-0.249, 1.38, 13.213], [-4.864, 4.004, 13.34], [-6.302, 1.515, 13.376], [-0.534, 5.261, 13.265], [-9.532, 1.418, 13.431], [-1.804, 4.221, 13.273], [-11.016, 4.628, 13.239], [-3.293, 1.262, 13.44], [-1.762, 2.41, 14.019], [-3.354, 5.104, 14.21], [-6.394, 5.264, 14.305], [-7.981, 2.398, 14.277], [-10.884, 2.848, 14.129], [-9.35, 5.217, 14.49], [-4.785, 2.242, 14.602], [-7.83, 0.665, 15.583], [-4.829, 0.235, 15.689], [-3.143, 3.212, 15.572], [-6.374, 3.267, 15.721], [-9.428, 3.171, 15.708], [-0.345, 2.973, 15.646], [-1.92, 0.327, 15.76], [-10.778, 0.363, 15.839], [-9.258, 1.256, 17.028], [-7.881, 4.36, 16.766], [-0.376, 1.124, 16.769], [-10.905, 4.144, 16.873], [-3.428, 1.433, 16.907], [-1.809, 4.105, 16.934], [-6.322, 1.317, 16.936], [-4.72, 4.058, 16.91], [-7.82, 2.531, 18.05], [-6.279, 4.998, 18.142], [-10.846, 2.22, 18.214], [-9.419, 5.032, 18.259], [-1.787, 2.102, 18.152], [-0.326, 5.191, 18.168], [-4.911, 2.319, 18.319], [-3.353, 5.279, 18.166], [-10.925, 0.362, 19.568], [-9.282, 3.181, 19.523], [-1.798, 0.309, 19.524], [-0.415, 3.344, 19.319], [-4.899, 0.412, 19.524], [-3.236, 3.329, 19.28], [-7.782, 0.533, 19.279], [-6.452, 3.228, 19.555], [-9.318, 1.311, 20.594], [-7.908, 4.418, 20.721], [-0.388, 1.569, 20.65], [-10.864, 4.069, 20.723], [-3.309, 1.496, 20.522], [-1.875, 4.098, 20.822], [-6.403, 1.429, 20.736], [-4.791, 4.087, 20.671], [-0.335, 5.243, 21.885], [-10.799, 2.229, 21.974], [-3.403, 5.297, 21.917], [-1.927, 2.215, 22.032], [-6.257, 5.253, 21.87], [-4.781, 2.218, 21.953], [-9.477, 5.311, 21.96], [-7.937, 2.398, 21.898]]}, "structure_relaxed_in_r2scan": {"lattice_angstrom": [[0.0, 5.66, 0.0], [-12.007, 0.0, 0.0], [-0.611, -1.772, 42.687]], "species": ["N", "N", "N", "N", "N", "N", "N", "N", "Ta", "Ta", "Ta", "Ta", "Ta", "Ta", "Ta", "Ta", "N", "N", "N", "N", "N", "N", "N", "N", "Be", "Te", "Te", "Te", "Be", "Be", "Te", "Be", "Be", "Be", "Te", "Te", "Te", "Te", "Be", "Te", "Be", "Be", "Be", "Be", "Be", "Te", "Te", "Te", "Te", "Te", "Te", "Be", "Be", "Be", "Te", "Te", "Te", "Be", "Be", "Be", "Te", "Te", "Te", "Be", "Be", "Be", "Te", "Te", "Te", "Be", "Be", "Be", "Te", "Te", "Te", "Be", "Be", "Be", "Te", "Te", "Te", "Be", "Be", "Be", "Te", "Te", "Te", "Be", "Be", "Be", "Te", "Te", "Te", "Be", "Be", "Be", "Be", "Be", "Be", "Te", "Te", "Te", "Te", "Be", "Be", "N", "N", "N", "Be", "N", "N", "N", "N", "Ta", "Ta", "Ta", "Ta", "Ta", "Ta", "Ta", "N", "N", "N", "N", "N", "N", "N", "N", "Ta", "Ta", "Ta", "Ta", "Ta", "Ta", "Ta", "Ta", "N", "N", "N", "N", "N", "N", "N", "N", "Ta", "Ta", "Ta", "Ta", "Ta", "Ta", "Ta", "Ta", "N", "N", "N", "N", "N", "N", "N", "N", "Ta", "Ta", "Ta", "Ta", "Ta", "Ta", "Ta", "Ta"], "cartesian_positions_angstrom": [[-0.015, 4.766, -19.481], [-9.011, 4.758, -19.484], [-3.011, 4.641, -19.462], [-6.002, 4.777, -19.538], [-4.602, 1.685, -19.304], [-7.434, 1.842, -19.316], [-10.573, 1.7, -19.267], [-1.419, 1.584, -19.276], [-10.498, 5.172, -18.006], [-1.574, 5.226, -17.969], [-4.464, 5.193, -17.98], [-7.529, 5.138, -18.001], [-3.004, 2.527, -18.149], [-9.018, 2.323, -17.951], [-0.056, 2.312, -17.85], [-5.988, 2.272, -17.782], [-6.026, 0.513, -17.084], [-8.98, 0.622, -17.125], [-3.034, 0.702, -17.205], [-10.525, 3.497, -17.148], [-1.422, 3.523, -17.098], [-7.509, 3.473, -17.111], [-4.558, 3.492, -17.107], [0.001, 0.612, -16.844], [0.006, 0.827, -15.175], [-9.941, 1.577, -14.134], [-2.052, 1.542, -14.113], [-6.0, 1.53, -14.07], [-8.002, 0.354, -13.564], [-4.006, 0.338, -13.567], [0.005, 4.298, -12.067], [-10.111, 2.829, -12.036], [-1.888, 2.831, -12.036], [-6.01, 2.857, -12.017], [-8.04, 4.233, -11.991], [-3.973, 4.217, -11.99], [-10.017, 1.412, -10.007], [-1.997, 1.421, -10.001], [-0.006, 5.632, -10.056], [-5.998, 1.444, -9.994], [-8.008, 5.682, -9.997], [-3.994, 5.674, -9.999], [-1.99, 2.835, -8.017], [-10.015, 2.828, -8.021], [-6.007, 2.848, -8.001], [0.003, 4.253, -8.004], [-8.015, 4.255, -8.0], [-3.998, 4.25, -7.999], [-2.001, 1.415, -6.004], [-10.006, 1.415, -6.004], [-6.004, 1.415, -6.004], [0.0, 0.0, -6.004], [-8.005, 0.0, -6.004], [-4.002, 0.0, -6.004], [0.0, 4.245, -4.002], [-8.005, 4.245, -4.002], [-4.002, 4.245, -4.002], [-10.006, 2.83, -4.002], [-6.004, 2.83, -4.002], [-2.001, 2.83, -4.002], [-10.006, 1.415, -2.001], [-6.004, 1.415, -2.001], [-2.001, 1.415, -2.001], [-8.005, 0.0, -2.001], [-4.002, 0.0, -2.001], [0.0, 0.0, -2.001], [-8.005, 4.245, 0.0], [-4.002, 4.245, 0.0], [0.0, 4.245, 0.0], [-6.004, 2.83, 0.0], [-2.001, 2.83, 0.0], [-10.006, 2.83, 0.0], [-6.004, 1.415, 2.001], [-2.001, 1.415, 2.001], [-10.006, 1.415, 2.001], [-4.002, 0.0, 2.001], [0.0, 0.0, 2.001], [-8.005, 0.0, 2.001], [-4.002, 4.245, 4.002], [0.0, 4.245, 4.002], [-8.005, 4.245, 4.002], [-2.001, 2.83, 4.002], [-10.006, 2.83, 4.002], [-6.004, 2.83, 4.002], [-2.001, 1.415, 6.004], [-10.006, 1.415, 6.004], [-6.004, 1.415, 6.004], [0.0, 0.0, 6.004], [-8.005, 0.0, 6.004], [-4.002, 0.0, 6.004], [-0.008, 4.186, 7.976], [-4.01, 4.229, 8.01], [-8.006, 4.24, 8.036], [-6.022, 2.82, 8.029], [-9.996, 2.793, 8.028], [-2.013, 2.792, 8.021], [-0.037, 0.338, 9.469], [-3.944, 0.356, 9.565], [-8.033, 5.777, 9.902], [-10.049, 1.44, 10.092], [-5.978, 1.482, 10.119], [-1.982, 1.517, 10.111], [-8.138, 4.14, 12.114], [-6.058, 2.714, 12.476], [-11.08, 0.325, 12.909], [-0.494, 1.051, 13.347], [-5.121, 3.809, 13.391], [-6.547, 1.321, 13.327], [-0.782, 4.92, 13.395], [-9.763, 1.142, 13.442], [-2.035, 3.87, 13.426], [-11.251, 4.32, 13.321], [-3.481, 0.978, 13.451], [-1.975, 2.062, 14.186], [-3.589, 4.854, 14.194], [-6.549, 5.206, 14.276], [-8.281, 2.174, 14.249], [-11.132, 2.547, 14.226], [-9.557, 4.86, 14.542], [-5.028, 1.925, 14.691], [-8.054, 0.344, 15.61], [-4.996, -0.153, 15.714], [-3.437, 2.891, 15.67], [-6.622, 2.956, 15.78], [-9.635, 2.771, 15.719], [-0.567, 2.704, 15.804], [-2.154, 0.042, 15.831], [-11.025, 0.052, 15.889], [-9.464, 0.817, 17.157], [-8.168, 3.935, 16.87], [-0.572, 0.837, 17.053], [-11.018, 3.865, 16.808], [-3.658, 1.066, 16.961], [-2.198, 3.86, 16.977], [-6.475, 1.045, 16.845], [-4.946, 3.745, 17.068], [-8.058, 2.116, 18.15], [-6.549, 4.832, 18.017], [-11.081, 1.876, 18.25], [-9.684, 4.669, 18.343], [-2.052, 1.847, 18.254], [-0.554, 4.634, 18.086], [-5.21, 1.876, 18.351], [-3.593, 4.995, 18.288], [-11.239, 0.022, 19.474], [-9.633, 2.919, 19.535], [-1.972, -0.032, 19.526], [-0.614, 3.086, 19.495], [-5.225, -0.006, 19.585], [-3.602, 2.975, 19.323], [-8.02, -0.068, 19.487], [-6.633, 3.148, 19.506], [-9.631, 1.071, 20.576], [-8.19, 3.842, 20.91], [-0.596, 1.227, 20.716], [-11.096, 3.774, 20.897], [-3.578, 1.118, 20.603], [-2.148, 3.712, 20.873], [-6.669, 1.233, 20.655], [-5.04, 3.744, 20.865], [-0.615, 4.913, 21.964], [-11.069, 1.814, 22.101], [-3.596, 4.973, 22.013], [-2.138, 1.751, 22.119], [-6.586, 4.918, 21.949], [-5.099, 1.778, 22.059], [-9.618, 5.078, 22.024], [-8.177, 1.845, 22.036]]}}], "notes_on_the_results": {"notes": ["the relaxation of cell 2 stopped before it had settled, so those values aren't a fully relaxed interface's", "at this strain the contact's ideal crystal is unstable, and distorts in the cell as it does in the bulk; the interface energy is rough, since a thin film needn't distort just as that bulk does, and each 0.03 eV an atom between them is worth about 0.3 J/m², or 36% of the interface energy", "at hole barriers under 0.00 eV the Fermi level is inside r²SCAN's own valence band, whose holes may hold the barrier up", "the search could add or remove atoms at the chemical potentials given, as if from a reservoir, and the interface energy includes what that gained; had the two crystals been their only source, with pure elements left over, the same cells would give 1.86 J/m², or less if those elements reacted in turn"]}, "run_times": ["structure search with the learned potential PET-MAD, 7 runs (99 to 277 atoms): 580 to 1,512 s each on 16 vCPUs (AMD EPYC, Intel Xeon).", "r²SCAN relaxation in our DFT code, 2 runs (168 to 225 atoms): 783 to 1,065 s each on 16 vCPUs (AMD EPYC).", "r²SCAN single point in our DFT code (225 atoms): 294 s on 60 vCPUs (AMD EPYC).", "r²SCAN single point in our DFT code (168 atoms): 218 s on 16 vCPUs (Intel Xeon).", "r²SCAN single points of the bulk references in our DFT code (2 atoms): 4 s on 16 vCPUs (AMD EPYC).", "relaxation of the strained bulk contact with the learned potential PET-MAD, 2 runs (2 atoms): 18 to 20 s each on 4 vCPUs (AMD EPYC).", "relaxations of a shaken bulk supercell with the learned potential PET-MAD, 2 runs (64 to 88 atoms): 66 to 69 s each on 16 vCPUs (AMD EPYC).", "r²SCAN relaxation of a bulk supercell of the contact in our DFT code, 2 runs (64 to 88 atoms): 1,032 to 1,117 s each on 16 vCPUs (Intel Xeon).", "r²SCAN single point of a bulk supercell of the contact in our DFT code, 4 runs (64 to 88 atoms): 40 to 505 s each on 16 vCPUs (AMD EPYC, Intel Xeon)."]}